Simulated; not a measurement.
{"formula": "MgAgAl", "space_group": "Amm2", "property": "optical response and colour of a metal", "method": {"name": "r²SCAN", "program": "dft", "known_error": "In our tests on 21 metals, its reflectance near 633 nm missed the measured one by 4 percentage points in the median, but by 19 to 28 in copper, TiN and AuAl₂, and in an earlier test by 38 in VN."}, "notes": ["The spectrum is that of independent particles, without local fields or spin–orbit coupling. The free electrons' damping isn't calculated, but taken as 0.1 eV. The transitions between bands are smeared by 0.1 eV, and their lifetimes, which would smooth peaks and dips, are left out.", "A reflectance is a flat surface's at normal incidence, and the colour is that of its mirror reflection in daylight. They and ε are means over polarisations. The film is free-standing and has that mean ε, and the sunlight is AM1.5G. The sphere is far smaller than the wavelength, and a value for a range is a mean over photon energy.", "r²SCAN puts the filled d bands of Ag too high, so any transitions from them begin too low, in a true metal by some tenths of an eV.", "The lowest plasmon is taken as the first energy at which ε₁ rises through zero with an ε₂ under 2, or under 5 if that zero is sharp. The strongest peak of energy loss can lie far higher. Over 8 eV ε₁ often grazes zero, so the plasmon can be many eV wide, and another zero could have counted. Its energy hasn't been tested against measurement."], "values": {"unscreened_plasma_energy_of_free_electrons_eV": 4.44, "least_unscreened_plasma_energy_over_polarisations_eV": 4.36, "polarisation_of_plasmon_and_onset": "none, as they are those of the mean ε", "lowest_plasmon_eV": 11.47, "interband_onset_eV": null, "reflectance_percent": {"450 nm": 75, "550 nm": 74, "633 nm": 76, "650 nm": 76}, "permittivity_at_633_nm": {"ε1": -24, "ε2": 26}, "interband_ε2": {"0.5 eV": 147, "0.75 eV": 91, "1 eV": 67, "1.25 eV": 58, "1.5 eV": 43, "2 eV": 25, "3 eV": 9.4, "5 eV": 2.4}, "plasmonic_quality_−ε1/ε2_at_633_nm": 0.9, "colour_CIELAB": {"L*": 89, "a*": 1, "b*": 0, "C*": 1}, "sunlight_absorbed_by_an_opaque_piece_percent": 24, "daylight_through_a_10_nm_film_percent": 16, "width_of_hyperbolic_range_eV": 0.0, "absorption_of_a_small_sphere_in_water_um2_per_um3": {"400 to 700 nm": 9.7, "700 to 1350 nm": 2.5}, "mean_interband_ε2_from_800_to_2500_nm": 77}, "structure": {"cell": {"a": 8.765, "b": 5.43, "c": 9.166}, "sites": [["Mg", "4c", 0.1839, 0, 0], ["Mg", "4c", 0.3085, 0, 0.332], ["Ag", "4c", 0.2599, 0, 0.6585], ["Ag", "4d", 0, 0.247, 0.2643], ["Al", "2a", 0, 0, 0.5089], ["Al", "2b", 0.5, 0, 0.8346], ["Al", "4e", 0.5, 0.243, 0.08]], "relaxed_in": "r²SCAN", "starting_structure": "a calculated one from the Materials Project"}, "ground_state": {"method": "r²SCAN", "program": "dft", "energy_above_hull_meV_per_atom": 23, "magnetic_order": "none"}, "notes_on_the_results": {"notes": ["The free electrons' plasma energy is 4.44 eV (4.6 along a, 4.4 along b and 4.4 along c). With the transitions between bands, the lowest plasmon lies at 11.47 eV, where the mean ε₁ rises through zero and ε₂, with the free electrons' part, is 0.88.", "The mean ε₂ of the transitions between bands is already over 1 at 0.3 eV, the lowest energy that is looked at, so no onset is given. A clear window, in which it stays under 1 just above the plasmon, is looked for only where the plasmon lies under 5 eV.", "At 633 nm, depending on the polarisation, it reflects 74% along a, 77% along b and 78% along c, a contrast of 4 points.", "The absorption of a small sphere of it in water has no strong, clear peak between 0.5 and 5 eV, but rises to 199 μm² per μm³ by 5 eV. The sphere's plasmon needs ε₁ near −3.5 and a small ε₂.", "From 0.41 eV to 0.56 eV, ε₁ is negative for one polarisation and positive for another. But to count as hyperbolic it has to be larger in size than ε₂ in both, and no such range is 0.05 eV wide. Within that stretch it comes nearest at 0.48 eV, where ε is −36 + 159i along a, 16 + 159i along b and 7.2 + 167i along c.", "The remaining notes are on the crystal's structure and ground state.", "The crystal lies 23 meV per atom above another structure of this formula, one from our own calculations in space group Cmcm."]}, "run_times": {"this_property": ["r²SCAN single point with independent-particle optics (12 atoms, 288 k-points, 144-point k-mesh for the optics, 130 bands, k·p interpolation between the k-points): 4.8 min on 4 vCPUs (Intel Xeon)."]}}